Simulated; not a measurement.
{"material": "perovskite SrTiO₃ with 5 Zr for Ti in 8 formula units, with its cations in a quasi-random order, stress-free", "wanted": "its permittivity, soft modes and gap, as a capacitor's dielectric", "series": ["perovskite SrTiO₃ with n times 1 Zr for Ti, with its cations in a quasi-random order, stress-free: the share changes", "perovskite SrTiO₃ with 5 M for Ti in 8 formula units, with its cations in a quasi-random order, stress-free: M changes", "perovskite ATiO₃ with 5 Zr for Ti in 8 formula units, with its cations in a quasi-random order, stress-free: A changes"], "method": "Plane-wave PAW DFT in VASP 6.6.1 (a patched build, r10 and r13), at 0 K and without spin, in a neutral periodic cell, Sr₈Ti₃Zr₅O₂₄. It has a cutoff of 600 eV, mostly the GW potentials, a correction for Pulay stress, and 8 k-points, moved a quarter of a step off Γ. Its cations' order is the one in that cell whose pair correlations are nearest to a random alloy's. The learned potential PET-MAD searched for distortions from 34 shaken starts, and PBEsol relaxed its lowest 2 minima and went on from the lowest. As the cell repeats, its remaining Ti atoms form endless sheets of sites under 4 Å apart. Each functional relaxed the atoms and the lattice itself, and went on downhill wherever a vibration at Γ was unstable, alone or with a strain, whose stiffness was taken from the learned potential. So only distortions with this cell's period were tried. Force constants are by central differences: along all 117 directions in PBEsol, and along the soft and polar ones (22 in r²SCAN+rVV10 and 23 in the LDA) in the others, with PBEsol's between the rest. Optical permittivities and Born charges are by perturbation theory, which VASP doesn't have for meta-GGAs. So each permittivity that is labelled r²SCAN+rVV10 has that functional's structure and forces, but PBEsol's optical part and Born charges on that structure. For fields of 1 MV/cm, the atoms are relaxed at fixed strain under the field's forces on their zero-field Born charges, with the symmetry that the field leaves. Gaps are on a finer mesh through Γ. A hybrid's is for the r²SCAN+rVV10 structure, as PBEsol's gap there plus the hybrid's change from it on a coarse mesh. The dielectric-dependent hybrid is PBE0 with its share of exact exchange set to 1 over PBEsol's mean optical permittivity there. In PBEsol the force constants and the relaxations in a field have a real-space grid twice as fine as the structure's, since the force on Zr is sensitive to it.", "definitions": "Permittivities are relative and at fixed strain, for one domain with classical ions at 0 K, and have no part from moving walls, hopping defects or carriers. a, b and c are the conventional axes of the ideal perovskite structure, as this cell deforms them. Where it shears them, values along a, b and c are along the three perpendicular directions that lie nearest to them. A mean is a third of the trace. A numerical range is for every force constant being 0.1 eV/Å² stiffer or softer, and a permittivity is given as over a value where a direction that carries a dipole is too flat to resolve. The permittivity between two fields is the change in electric displacement over the change in field, each applied to the relaxed cell. An axis's soft mode is the lowest transverse vibration that gives at least a tenth of the ions' permittivity along it, or else the one that gives most. Where several give about a tenth, a slight change in the forces can change which that is. A negative frequency is an imaginary one. A polar distortion is one that allows a polarisation which the ions on their ideal sites wouldn't, and may be only a dopant's off-centring. Shifts are from the nearest ideal sites, less the anions' mean shift. Their polarisation has no part from the electrons, and includes that of the atoms that move around a dopant or vacancy, which isn't ferroelectricity. Space groups hold within 0.012 Å, and coordinations are Hoppe's effective ones. A cell's framework is the bonds of the cations on Ti's sites, up to 1.3 times each one's mean length. The cell counts as its phase while it keeps most of the ideal framework's bonds, gains few others, and keeps roughly its shape, so it may be tilted, distorted, or rebuilt around a dopant.", "known_errors": ["Against measurements, where the first method is judged by marks that were set beforehand. In these checks alone, a cell with any polar distortion counts as having a 1/ε of 0, since none of the measured crystals is ferroelectric.", "1/ε of zirconates, hafnates, scandates and like perovskites at room temperature, in r²SCAN+rVV10, PBEsol and the LDA: 22 values are off by a mean 10%, 13% and 11%, or with signs −2.5%, −8% and −2.3% (mark 20%). That passes.", "1/ε between undoped oxides or their axes, in r²SCAN+rVV10, PBEsol and the LDA: 20 changes are off by 23%, 24% and 26% of their mean size (mark 50%); the sign is right in 20, 20 and 20 of 20 (mark 80%). That passes. Scored again afterwards, with each polar cell's own permittivity: 20 changes are off by 24%, 26% and 26% of their mean size; the sign is right in 20, 19 and 20 of 20.", "1/ε with doping or alloying, in rutile, perovskites and MgO, where Al in rutile has only a sign, in r²SCAN+rVV10, PBEsol and the LDA: 7 changes are off by 132%, 122% and 136% of their mean size (mark 50%); the sign is right in 8, 5 and 7 of 10 (mark 80%). That misses. Scored again afterwards, with each polar cell's own permittivity: 7 changes are off by 62%, 72% and 63% of their mean size; the sign is right in 8, 6 and 7 of 10.", "The permittivity in a field has no check against measurements for such oxides.", "Undoped oxides' soft modes at room temperature, in r²SCAN+rVV10, PBEsol and the LDA: 11 values are off by a mean 17%, 27% and 15%, or with signs −14%, −27% and −9% (mark 15%). That misses.", "Undoped oxides' lattice constants at room temperature, in r²SCAN+rVV10, PBEsol and the LDA: 12 values are off by a mean 0.2%, 0.3% and 1.2%, or with signs −0.2%, −0.3% and −1.2% (mark 0.5%). That passes.", "Undoped oxides' optical permittivity, which for the first method is PBEsol's on its structure, in r²SCAN+rVV10, PBEsol and the LDA: 7 values are off by a mean 15%, 16% and 15%, or with signs 15%, 16% and 15% (mark 10%). That misses.", "Undoped oxides' gaps, mostly optical ones, in HSE06, the dielectric-dependent hybrid, r²SCAN+rVV10, PBEsol and the LDA: 18 values are off by a mean 8%, 6%, 29%, 42% and 40%, or with signs −2.6%, 3.0%, −29%, −42% and −40% (mark 10%); 11 changes are off by 38%, 20%, 38%, 48% and 43% of their mean size (mark 50%); the sign is right in 10, 11, 10, 9 and 10 of 11 (mark 80%). That passes.", "Undoped SrTiO₃ is slightly ferroelectric here in r²SCAN+rVV10 and PBEsol, but not in the LDA, so a change that undoes this can raise its permittivity. The real crystal isn't polar even when cold, because of its ions' quantum motion, which is left out here.", "A ferroelectric cell's permittivity is that of one frozen domain. So a dopant or strain that makes it more polar can lower it here, and yet raise it at room temperature, by bringing the Curie point nearer. No such permittivity has a check against measurements.", "A finer k-mesh moved a soft mode's force constant by up to 0.1 eV/Å² in rutile, anatase and SrTiO₃, which is about 3% of a permittivity of 100, and 30% of one of 1,000. Equivalent axes can differ by as much. Four cases were repeated whole on finer meshes, which moved their gaps by under 1%.", "In the first 63 repeats in Quantum ESPRESSO, with other potentials, PBEsol's 1/ε differed by a median 3%. Soft crystals differed more: KTaO₃'s permittivity was about 330 here and 2,500 there, and BaO's 109 and 75.", "A doped cell is one arrangement, and not an average over them. So the arrangement, and the cell's shape, can decide the sign of a change, and of a trend with the share.", "The learned potential slightly favours polar forms. Of the first 135 cells that were searched again from another seed, two ended lower, by 1 and 4 meV per formula unit. "], "doubts": ["Some of these results are doubtful; see the notes after them."], "static_permittivity_along_a_b_c": {"r²SCAN+rVV10": [65.9, 48.2, 52.4], "PBEsol": [71.8, 52.8, 55.0], "LDA": [60.4, 48.4, 50.8]}, "mean_static_permittivity": {"r²SCAN+rVV10": 55.5, "PBEsol": 59.9, "LDA": 53.2}, "principal_static_permittivities": {"r²SCAN+rVV10": [41.7, 47.1, 77.7], "PBEsol": [44.0, 52.8, 82.9], "LDA": [41.3, 47.6, 70.6]}, "optical_permittivity_along_a_b_c": {"PBEsol on the r²SCAN+rVV10 structure": [5.14, 5.01, 5.02], "PBEsol": [5.13, 5.0, 5.01], "LDA": [5.16, 5.04, 5.06]}, "along a (the most polarisable axis in PBEsol)": {"static_permittivity's_numerical_range": {"r²SCAN+rVV10": [61.3, 78.9], "PBEsol": [67.1, 78.7], "LDA": [56.9, 65.1]}, "permittivity_between_fields_of_±1_MV_per_cm": {"r²SCAN+rVV10": 64.4, "PBEsol": 69.8, "LDA": 59.0}, "polarisation_gained_in_each_field_uC_per_cm2": {"r²SCAN+rVV10": [5.65, 5.58], "PBEsol": [6.18, 6.02], "LDA": [5.14, 5.12]}, "energy_stored_in_each_field_J_per_cm3": {"r²SCAN+rVV10": [2.79, 2.75], "PBEsol": [3.06, 2.95], "LDA": [2.56, 2.54]}}, "soft_mode_along_a_b_c_per_cm": {"r²SCAN+rVV10": [76, 85, 74], "PBEsol": [187, 116, 53], "LDA": [69, 239, 74]}, "its_share_of_the_ions'_permittivity": {"r²SCAN+rVV10": [0.16, 0.09, 0.11], "PBEsol": [0.31, 0.09, 0.11], "LDA": [0.12, 0.12, 0.14]}, "the_cell's_lowest_and_highest_optical_vibration_per_cm": {"PBEsol": [53, 799]}, "gap_eV": {"r²SCAN+rVV10": 3.12, "PBEsol": 2.77, "LDA": 2.69, "HSE06": 4.27, "dielectric-dependent hybrid": 4.53}, "dielectric-dependent_hybrid's_share_of_exact_exchange": 0.198, "space_group": {"r²SCAN+rVV10": "P1, with a polar distortion", "PBEsol": "P1, with a polar distortion", "LDA": "P1, with a polar distortion"}, "a_b_c_A": {"r²SCAN+rVV10": [4.033, 4.025, 4.032], "PBEsol": [4.02, 4.018, 4.026], "LDA": [3.989, 3.977, 3.986]}, "angles_deg": {"r²SCAN+rVV10": [89.9, 90.1, 89.9], "PBEsol": [90.0, 89.9, 90.0], "LDA": [89.9, 90.0, 90.0]}, "volume_per_formula_unit_A3": {"r²SCAN+rVV10": 65.44, "PBEsol": 65.02, "LDA": 63.24}, "mean_polar_shift_of_Ti_along_a_b_c_A": {"r²SCAN+rVV10": [0.006, -0.087, 0.084], "PBEsol": [0.004, -0.092, 0.087], "LDA": [0.003, -0.079, 0.074]}, "polarisation_of_the_ions'_shifts_by_formal_charges_uC_per_cm2": {"r²SCAN+rVV10": 8.6, "PBEsol": 8.8, "LDA": 7.5}, "mean_angle_at_the_anions_that_join_octahedra_deg": {"r²SCAN+rVV10": 161.2, "PBEsol": 159.8, "LDA": 159.2}, "what_explains_them_in_r²SCAN+rVV10": {"by_element": {"Sr": {"mean_bond_A": 2.71, "shortest_bond_A": 2.471, "coordination": 9.1, "largest_shift_A": 0.19, "mean_PBEsol_born_charge_along_a_b_c_e": [2.56, 2.49, 2.53]}, "Ti": {"mean_bond_A": 1.952, "shortest_bond_A": 1.858, "coordination": 5.5, "largest_shift_A": 0.16, "mean_PBEsol_born_charge_along_a_b_c_e": [6.21, 5.98, 5.99]}, "Zr": {"mean_bond_A": 2.083, "shortest_bond_A": 2.044, "coordination": 6.0, "largest_shift_A": 0.03, "mean_PBEsol_born_charge_along_a_b_c_e": [6.27, 6.07, 6.07]}, "O": {"largest_shift_A": 0.54, "mean_PBEsol_born_charge_along_a_b_c_e": [-2.93, -2.84, -2.85]}}, "framework's_bonds": {"ideal": 48, "lost": 0, "new": 0}, "valence_edge": {"over_the_mean_potential_at_the_oxygen_cores_eV": 121.73, "elements'_shares": {"O": 0.97}}, "conduction_edge": {"over_the_mean_potential_at_the_oxygen_cores_eV": 124.86, "elements'_shares": {"Ti": 0.82, "O": 0.08, "Zr": 0.08}}}, "changes": {"from": "perovskite SrTiO₃, stress-free", "1000 over the mean static permittivity": {"r²SCAN+rVV10": 16.5, "PBEsol": 13.6, "LDA": 17.3, "methods_agree_on_the_sign": "yes"}, "the permittivity between fields of ±1 MV/cm along the most polarisable axis": {"r²SCAN+rVV10": -174.6, "PBEsol": -197.2, "LDA": -136.0, "methods_agree_on_the_sign": "yes"}, "the gap, in eV": {"r²SCAN+rVV10": 0.74, "PBEsol": 0.65, "LDA": 0.71, "HSE06": 0.78, "dielectric-dependent hybrid": 1.11, "methods_agree_on_the_sign": "yes"}}, "r²SCAN+rVV10_structure": {"cell_A": [[8.066, 0.004, -0.004], [0.004, 8.049, 0.007], [-0.004, 0.007, 8.064]], "fractional_positions": {"Sr": "0.0023 0.9980 0.9978; 0.0122 0.9939 0.4880; 0.0175 0.5035 0.0093; 0.0183 0.5033 0.5064; 0.4835 0.9909 0.0003; 0.4844 0.9917 0.4947; 0.4881 0.5003 0.0178; 0.5000 0.4993 0.5065", "Ti": "0.2512 0.2369 0.2501; 0.2491 0.7386 0.2623; 0.2509 0.7479 0.7629", "Zr": "0.2501 0.2487 0.7502; 0.7504 0.2507 0.2510; 0.7496 0.2492 0.7509; 0.7511 0.7507 0.2492; 0.7501 0.7491 0.7501", "O": "0.2788 0.2612 0.0076; 0.0098 0.2347 0.2208; 0.2679 0.0060 0.2411; 0.2197 0.2422 0.4906; 0.0011 0.2903 0.7832; 0.2148 0.9917 0.7585; 0.2581 0.7413 0.9944; 0.0103 0.7729 0.2381; 0.2322 0.5084 0.2566; 0.2422 0.7609 0.4921; 0.0098 0.7126 0.7569; 0.2834 0.5087 0.7361; 0.7211 0.1938 0.0012; 0.4898 0.2739 0.2771; 0.7365 0.0008 0.3091; 0.7771 0.3078 0.4995; 0.4981 0.2118 0.7135; 0.7928 0.9992 0.7017; 0.7439 0.8076 0.9991; 0.4902 0.7381 0.2515; 0.7634 0.5017 0.1904; 0.7571 0.6944 0.4985; 0.4895 0.7868 0.7380; 0.7035 0.5006 0.7971"}}, "notes_on_the_results": {"doubts": ["In r²SCAN+rVV10, PBEsol and the LDA the cell is polar, so its permittivity may be a frozen ferroelectric's, and far from that at room temperature."]}, "run_times": ["a search with the learned potential PET-MAD, 3 runs (20 to 40 atoms): 70 to 352 s each on 16 vCPUs (AMD EPYC).", "PBEsol relaxation in VASP, 3 runs (40 atoms): 219 to 576 s each on 32 vCPUs (AMD EPYC).", "PBEsol forces on displaced atoms in VASP, 26 runs (40 atoms): 1,346 to 4,519 s each on 32 vCPUs (AMD EPYC, Intel Xeon).", "r²SCAN+rVV10 relaxation in VASP, 2 runs (40 atoms): 1,240 to 1,307 s each on 32 vCPUs (AMD EPYC, Intel Xeon).", "PBEsol permittivity and Born charges by perturbation theory in VASP, 2 runs (40 atoms): 1,714 to 1,741 s each on 32 vCPUs (AMD EPYC).", "r²SCAN+rVV10 forces on displaced atoms in VASP, 10 runs (40 atoms): 752 to 1,843 s each on 32 vCPUs (AMD EPYC, Intel Xeon).", "LDA relaxation in VASP (40 atoms): 332 s on 32 vCPUs (Intel Xeon).", "LDA forces on displaced atoms in VASP, 7 runs (40 atoms): 155 to 1,177 s each on 32 vCPUs (AMD EPYC, Intel Xeon).", "r²SCAN+rVV10 relaxation under constant forces in VASP, 3 runs (40 atoms): 1,360 to 1,759 s each on 32 vCPUs (AMD EPYC, Intel Xeon).", "r²SCAN+rVV10 levels on a fine mesh in VASP (40 atoms): 600 s on 32 vCPUs (Intel Xeon).", "PBEsol relaxation under constant forces in VASP, 2 runs (40 atoms): 443 to 760 s each on 32 vCPUs (AMD EPYC, Intel Xeon).", "PBEsol levels on a fine mesh in VASP, 2 runs (40 atoms): 565 to 875 s each on 32 vCPUs (AMD EPYC).", "LDA permittivity and Born charges by perturbation theory in VASP (40 atoms): 1,776 s on 32 vCPUs (AMD EPYC).", "LDA relaxation under constant forces in VASP, 2 runs (40 atoms): 399 to 400 s each on 32 vCPUs (AMD EPYC).", "LDA levels on a fine mesh in VASP (40 atoms): 379 s on 32 vCPUs (Intel Xeon).", "HSE06 single point in VASP, 3 runs (20 to 40 atoms): 371 to 1,096 s each on 32 vCPUs (AMD EPYC).", "dielectric-dependent hybrid single point in VASP (40 atoms): 1,194 s on 32 vCPUs (AMD EPYC).", "PBEsol relaxation in VASP, 4 runs (20 atoms): 110 to 316 s each on 16 vCPUs (AMD EPYC).", "PBEsol forces on displaced atoms in VASP, 4 runs (20 atoms): 511 to 1,289 s each on 16 vCPUs (AMD EPYC, Intel Xeon).", "r²SCAN+rVV10 relaxation in VASP, 3 runs (20 atoms): 293 to 1,237 s each on 16 vCPUs (AMD EPYC).", "PBEsol permittivity and Born charges by perturbation theory in VASP, 2 runs (20 atoms): 721 to 1,308 s each on 16 vCPUs (AMD EPYC).", "r²SCAN+rVV10 forces on displaced atoms in VASP, 5 runs (20 atoms): 593 to 840 s each on 16 vCPUs (AMD EPYC, Intel Xeon).", "LDA relaxation in VASP, 2 runs (20 atoms): 265 to 856 s each on 16 vCPUs (AMD EPYC).", "LDA forces on displaced atoms in VASP, 4 runs (20 atoms): 135 to 689 s each on 16 vCPUs (AMD EPYC).", "PBEsol levels on a fine mesh in VASP, 2 runs (20 atoms): 176 to 223 s each on 16 vCPUs (AMD EPYC)."]}